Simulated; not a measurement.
{"material": "amorphous Sb₅₂Te₄₈", "family": "selector and phase-change alloys", "design": {"base": "Sb", "second": "Te", "second_percent": 48, "third": null, "third_percent": 0, "fourth": null, "fourth_percent": 0}, "nominal_atomic_percent": {"Sb": 52.0, "Te": 48.0}, "method": "One cell of this glass, which learned potentials quenched from the melt and DFT then relaxed. One cell's values scatter about the glass's. The melts were cooled under a load, which was chosen to bring six trial glasses near their measured densities. So fast a quench leaves more disorder than a real glass has, and the composition may really crystallise or unmix. The cells were relaxed in r²SCAN+rVV10 at one k-point, without spin, first by VASP and then more tightly by our DFT code, which moved this cell's atoms by up to 0.93 Å. The density, the neighbours, the spectrum and HSE06's levels are our DFT code's, of the cells as it left them. The moduli, the formation energy and any dielectric constant are VASP's, of the cells as VASP had left them. A cell counts as relaxed if no force is over 0.15 eV/Å. A learned potential proposes how the ions follow a strain or a field, and directions in which it slides are pinned. That can leave one cell's modulus a fifth too high. The moduli are Voigt's averages, an upper bound. Neighbours are counted within 0.4 Å of the sum of their covalent radii but not across four-membered rings, and their means are over the atoms. The mean bond length averages each kind of bond's median. The formation energy is from the elements' crystals and molecules, whose runs had their own cutoff and k-meshes, with no correction. The electrons' responses are plain r²SCAN's. The spectrum is our DFT code's, of independent electrons on a 2×2×2 mesh, with the empty bands raised by HSE06's shift. Tauc's line is fitted where α is 100,000 to 400,000 per cm. The index is at 1550 nm, from that spectrum alone. The index leaves out the defects' absorption, below the Tauc gap or under 0.25 eV in r²SCAN. A nearly gapless cell's index can be a fifth from the others'. In plain r²SCAN this cell's gap is 0.41 eV at Γ, but it has none on the spectrum's mesh, so a gap at Γ overstates its band gap.", "check_against_measurements": {"summary": "Against measurements on chalcogenide films and glasses, this method's mean error, and its root-mean-square error in a change, were: density 3% low and 4% (32 cases, and 1 with no value); Young's modulus 14% low and 20% (32 cases); index 7% high and 11% (18 cases); dielectric constant κ 4% high and 24% (8 cases, and 2 with no value); Tauc gap 22% low and 29% (27 cases). Over amorphous materials of all sorts, they were 1% high and 2% for 50 bond lengths, and 1% high and 13% for 53 coordination numbers. Between like materials the Tauc gap did no better than predicting no change. There were too few cases to judge dielectric constant κ. No formation energy or thermal conductivity was compared. The check didn't have our DFT code's relaxation, spectra and levels, so the errors with those are untested.", "properties": {"density": {"bar": "met", "least_change_taken_as_resolved": "10%"}, "Young's modulus": {"bar": "missed, with an error in a change of 20%, against a bar of 13% and 44% for predicting no change", "least_change_taken_as_resolved": "22%"}, "refractive index": {"bar": "missed, with an error in a change of 11%, against a bar of 3.5% and 22% for predicting no change", "least_change_taken_as_resolved": "13%"}, "mean bond length": {"bar": "missed, with an error in a change of 2.7% among films, against a bar of 2% and 22% for predicting no change", "least_change_taken_as_resolved": "4%"}, "mean coordination number": {"bar": "missed, with an error in a change of 13% (15% among films), against a bar of 10% and 69% for predicting no change", "least_change_taken_as_resolved": "17%"}}, "failed": {"Tauc gap, between like materials": "an error in a change of 29%, against a bar of 9% and 24% for predicting no change"}}, "atoms_in_the_cell": {"Sb": 52, "Te": 48}, "density_g_per_cm3": 6.045, "youngs_modulus_gpa": null, "mean_coordination": 2.78, "mean_bond_length_angstrom": 2.903, "formation_energy_ev_per_atom": 0.022, "refractive_index": 5.571, "tauc_gap_ev": 0.436, "bulk_modulus_gpa": null, "shear_modulus_gpa": null, "hse06_gap_between_levels_at_gamma_ev": 0.578, "failures": ["It gave no response to a field. As VASP had left it, its gap in r²SCAN is under 0.25 eV, which is too narrow for a finite field."], "structure_from_the_learned_potential": {"cubic_cell_side_angstrom": 14.909, "positions_angstrom": {"Sb": [[0.254, 5.818, 8.109], [10.433, 5.376, 8.09], [0.722, 2.651, 11.765], [3.178, 3.838, 10.828], [9.472, 6.573, 10.546], [9.916, 11.284, 11.823], [10.823, 9.287, 0.662], [2.34, 1.309, 7.419], [5.956, 8.874, 3.684], [4.642, 3.1, 13.207], [11.706, 9.808, 5.771], [5.647, 1.918, 3.627], [7.964, 9.926, 0.591], [1.182, 4.22, 4.375], [4.506, 9.052, 7.172], [13.655, 10.384, 3.637], [10.939, 0.309, 13.81], [8.381, 14.033, 2.613], [14.859, 9.955, 8.115], [14.348, 12.037, 10.698], [2.177, 2.441, 1.831], [3.507, 5.342, 14.596], [12.673, 14.653, 3.768], [6.496, 13.394, 13.048], [7.325, 4.69, 10.737], [13.22, 13.016, 14.547], [3.935, 11.908, 9.522], [4.43, 6.965, 5.18], [8.484, 8.912, 12.796], [2.529, 12.283, 13.56], [14.04, 6.2, 5.131], [14.202, 5.057, 10.782], [2.946, 10.875, 5.456], [9.713, 2.827, 12.921], [9.736, 13.217, 6.192], [6.504, 5.264, 6.472], [8.159, 12.273, 8.47], [1.607, 13.421, 2.232], [6.315, 0.496, 1.173], [7.812, 8.348, 9.031], [5.219, 12.972, 5.012], [7.602, 14.893, 5.305], [9.615, 2.262, 5.353], [4.744, 8.221, 11.878], [3.524, 10.089, 2.654], [12.106, 3.924, 1.929], [13.509, 6.498, 2.24], [9.284, 0.104, 9.558], [13.306, 2.975, 7.303], [1.523, 8.635, 14.486], [9.549, 5.38, 1.642], [9.514, 11.093, 4.296]], "Te": [[11.075, 7.834, 3.103], [6.801, 11.229, 11.236], [11.687, 4.484, 5.168], [4.422, 1.838, 9.271], [3.078, 0.993, 14.412], [1.556, 10.406, 11.678], [14.794, 1.814, 5.084], [0.165, 14.087, 12.621], [11.74, 0.587, 6.937], [10.365, 6.969, 13.978], [0.829, 4.38, 0.271], [7.032, 10.632, 6.139], [13.329, 7.76, 11.462], [3.31, 0.285, 4.3], [7.904, 4.212, 3.87], [8.584, 3.158, 8.098], [6.807, 7.42, 1.398], [8.039, 3.374, 0.184], [0.29, 11.187, 0.772], [7.372, 0.737, 11.552], [8.537, 7.243, 6.453], [0.134, 1.343, 9.29], [9.168, 12.924, 14.362], [0.697, 8.923, 5.512], [10.469, 1.209, 2.487], [0.172, 12.72, 4.624], [14.368, 0.328, 1.402], [1.513, 12.592, 8.192], [11.896, 3.629, 10.057], [12.321, 3.524, 13.935], [10.157, 10.083, 9.014], [5.423, 13.782, 7.933], [5.529, 12.755, 1.9], [11.613, 14.554, 11.121], [4.398, 4.164, 2.425], [12.832, 11.941, 7.258], [4.501, 9.955, 14.19], [2.329, 6.722, 12.327], [3.76, 13.935, 11.515], [12.618, 10.631, 12.68], [2.832, 4.013, 6.678], [5.426, 6.06, 9.139], [11.616, 12.22, 2.398], [2.027, 7.692, 2.281], [2.223, 7.869, 8.831], [6.314, 6.16, 13.137], [12.874, 7.577, 8.289], [13.88, 7.369, 14.252]]}}, "structure_relaxed_by_dft": {"cubic_cell_side_angstrom": 15.069, "positions_angstrom": {"Sb": [[0.331, 5.988, 8.213], [10.422, 4.927, 8.398], [0.687, 2.848, 11.938], [3.187, 3.963, 11.046], [9.448, 6.344, 10.693], [9.999, 11.497, 12.008], [11.001, 9.306, 0.713], [2.309, 1.507, 7.616], [6.167, 9.017, 3.735], [4.626, 3.032, 13.385], [11.903, 9.843, 5.827], [5.741, 1.897, 3.595], [8.148, 10.028, 0.577], [1.199, 4.491, 4.503], [4.635, 9.474, 7.309], [13.949, 10.4, 3.825], [11.18, 0.272, 13.679], [8.342, 14.138, 2.573], [15.003, 10.112, 8.311], [14.58, 12.076, 10.892], [2.169, 2.563, 1.926], [3.66, 5.394, 14.771], [12.766, 14.757, 3.658], [6.687, 13.765, 13.005], [7.111, 4.704, 10.827], [13.437, 13.041, 14.626], [3.938, 12.179, 9.624], [4.51, 7.342, 5.37], [8.555, 9.113, 12.945], [2.637, 12.401, 13.713], [14.21, 6.416, 5.369], [14.013, 4.793, 10.62], [3.035, 11.19, 5.539], [9.729, 2.738, 12.879], [9.874, 13.335, 6.18], [6.48, 5.428, 6.466], [8.28, 12.328, 8.468], [1.579, 13.538, 2.414], [6.373, 0.525, 1.107], [8.015, 8.265, 9.106], [5.308, 13.195, 5.19], [7.767, 0.026, 5.289], [9.752, 2.309, 5.129], [4.569, 8.376, 12.018], [3.695, 10.264, 2.83], [12.17, 3.701, 1.587], [13.497, 6.332, 2.332], [9.867, 0.648, 9.33], [13.332, 3.053, 7.131], [1.536, 8.725, 14.902], [9.619, 5.24, 1.482], [9.808, 11.162, 4.295]], "Te": [[11.124, 7.773, 3.121], [6.855, 11.438, 11.399], [11.829, 4.508, 5.101], [4.391, 1.922, 9.47], [3.051, 1.064, 14.715], [1.68, 10.486, 11.894], [14.992, 2.031, 5.087], [0.255, 14.143, 12.766], [11.921, 0.58, 6.952], [10.477, 7.184, 13.999], [0.943, 4.517, 0.313], [7.202, 10.774, 6.34], [13.376, 7.444, 11.449], [3.445, 0.32, 4.409], [8.07, 4.288, 3.786], [8.364, 3.033, 7.891], [6.863, 7.603, 1.42], [8.095, 3.243, 0.118], [0.283, 11.362, 0.861], [7.595, 0.849, 11.411], [8.763, 7.1, 6.599], [0.151, 1.482, 9.483], [9.318, 13.205, 14.403], [0.794, 9.067, 5.707], [10.594, 1.196, 2.343], [0.037, 12.883, 4.757], [14.607, 0.29, 1.441], [1.436, 12.825, 8.451], [11.542, 2.85, 10.212], [12.381, 3.652, 13.833], [10.199, 10.153, 9.135], [5.432, 14.024, 8.038], [5.675, 12.926, 1.93], [11.838, 14.396, 11.123], [4.466, 4.167, 2.519], [12.962, 11.98, 7.38], [4.493, 9.98, 14.359], [2.247, 6.784, 12.658], [3.831, 14.142, 11.691], [12.725, 10.72, 12.911], [2.774, 4.244, 6.861], [5.406, 6.116, 9.071], [11.775, 12.33, 2.443], [2.208, 7.852, 2.496], [2.279, 7.953, 8.931], [6.301, 6.339, 13.129], [13.011, 7.705, 8.673], [13.946, 7.626, 14.947]]}}, "structure_as_vasp_had_left_it": {"cubic_cell_side_angstrom": 15.043, "positions_angstrom": {"Sb": [[0.125, 5.959, 8.178], [10.444, 5.422, 8.188], [0.737, 2.795, 11.85], [3.24, 3.936, 10.94], [9.468, 6.735, 10.569], [10.047, 11.71, 11.926], [10.996, 9.081, 0.428], [2.436, 1.331, 7.532], [6.03, 8.98, 3.673], [4.676, 3.126, 13.334], [11.677, 9.834, 5.887], [5.699, 1.921, 3.662], [8.175, 10.009, 0.56], [1.173, 4.049, 4.482], [4.424, 9.136, 7.117], [13.639, 10.354, 3.756], [11.254, 0.532, 14.037], [8.383, 14.184, 2.564], [14.963, 10.111, 8.178], [14.507, 12.303, 10.924], [2.183, 2.458, 1.84], [3.607, 5.442, 14.72], [12.652, 14.542, 3.735], [6.732, 13.698, 13.376], [7.322, 4.83, 10.833], [13.474, 13.089, 14.795], [3.897, 12.062, 9.516], [4.448, 7.062, 5.118], [8.469, 9.409, 12.766], [2.698, 12.331, 13.653], [14.245, 6.125, 5.082], [14.214, 5.173, 10.879], [2.91, 11.033, 5.421], [9.562, 2.596, 12.925], [9.931, 13.377, 6.068], [6.481, 5.261, 6.473], [8.433, 12.544, 8.416], [1.631, 13.447, 2.483], [6.353, 0.554, 1.156], [7.785, 8.442, 8.954], [5.26, 13.103, 5.1], [7.678, 15.04, 5.313], [9.645, 2.311, 5.46], [4.683, 8.299, 11.908], [3.569, 10.213, 2.679], [12.259, 3.663, 1.748], [13.703, 6.225, 2.137], [9.943, 0.513, 9.563], [13.446, 2.98, 7.465], [1.443, 8.764, 14.586], [9.782, 5.292, 1.565], [9.469, 11.079, 4.388]], "Te": [[11.408, 7.865, 2.977], [6.871, 11.442, 11.499], [11.871, 4.405, 5.202], [4.489, 1.867, 9.435], [3.118, 1.045, 14.535], [1.622, 10.556, 11.742], [14.955, 1.675, 5.304], [0.332, 14.215, 12.892], [11.864, 0.615, 7.316], [10.405, 6.637, 14.166], [0.936, 4.436, 0.217], [7.157, 10.841, 6.359], [13.278, 7.974, 11.567], [3.273, 0.227, 4.328], [7.86, 4.058, 3.929], [8.526, 3.251, 8.062], [6.89, 7.572, 1.389], [8.127, 3.353, 0.191], [0.194, 11.203, 0.909], [7.511, 0.798, 11.685], [8.547, 7.238, 6.434], [0.212, 1.392, 9.438], [9.323, 13.116, 14.53], [0.671, 8.996, 5.586], [10.537, 1.179, 2.45], [15.03, 12.8, 4.735], [14.558, 0.254, 1.559], [1.458, 12.752, 8.311], [11.934, 3.672, 10.169], [12.482, 3.334, 13.968], [10.127, 10.253, 9.118], [5.353, 13.986, 7.96], [5.585, 12.934, 1.885], [11.98, 14.72, 11.377], [4.409, 4.171, 2.507], [12.887, 11.967, 7.335], [4.502, 9.887, 14.284], [2.309, 6.764, 12.474], [3.924, 13.996, 11.629], [12.705, 10.832, 12.796], [2.813, 4.07, 6.82], [5.462, 6.156, 9.176], [11.626, 12.258, 2.374], [1.945, 7.886, 2.31], [2.281, 7.873, 8.819], [6.363, 6.318, 13.162], [12.875, 7.736, 8.518], [14.022, 7.293, 14.333]]}}, "notes_on_the_results": {"why_null": "Values of youngs_modulus_gpa, bulk_modulus_gpa and shear_modulus_gpa that aren't known to be sound are left out."}, "run_times": ["melt and quench on a learned NEP in LAMMPS, and an anneal on PET-MAD-S 1.6, 6 runs (100 atoms): 1,256 to 1,446 s each on 4 vCPUs (AMD EPYC, Intel Xeon).", "r²SCAN+rVV10 relaxation in our DFT code, 6 runs (100 atoms): 59 to 474 s each on 8 vCPUs (AMD EPYC, Intel Xeon).", "r²SCAN optical spectrum and HSE06 levels in our DFT code, 6 runs (100 atoms): 127 to 314 s each on 16 vCPUs (AMD EPYC, Intel Xeon)."]}